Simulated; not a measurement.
{"subject": "Diffusion of one Pt adatom on monolayer 1T-PtS₂", "series": ["Adatoms on monolayer 1T-PtS₂, in which the adatom changes", "Pt adatoms on free-standing monolayers, in which the monolayer changes"], "substrate": "The cell has Pt₁₆S₃₂ and one adatom, in 14.09 × 14.09 Å at 60°, and is 18.0 Å high. The sheet is free-standing, with no atom held, and its unstrained r²SCAN+rVV10 lattice constant is 3.523 Å. The clean slab was relaxed in each semilocal method, also from one random shake, which found nothing lower by over 0.02 eV.", "method": {"r²SCAN+rVV10": "Plane-wave PAW in the DFT code, with a cutoff of 570 eV (the middle of a smooth one), 2 × 2 k-points centred on Γ, Gaussian smearing of 0.01 eV extrapolated to zero, and a dipole correction. Spin is collinear, with a free moment. Each site and saddle is converged to 0.03 eV/Å on DFT's own forces, and each saddle's DFT curvature along its path is negative or nearly zero, unless a doubt says otherwise. Forces had an SCF tolerance of 1e-6 eV an atom, which is looser than the default. Each energy had the default, and the program's search for lower electronic states.", "rev-vdW-DF2": "Converged in the same way at its own lattice constant (+0.8%), with a cutoff of 420 eV. Its points began at r²SCAN+rVV10's, and it had no search of its own for other sites or paths.", "PBEsol": "Converged in the same way at its own lattice constant (+0.3%), with a cutoff of 420 eV. Its points began at r²SCAN+rVV10's, and it had no search of its own for other sites or paths.", "HSE06+D3(BJ)": "Single points on r²SCAN+rVV10's structures, at 420 eV, with the search for lower electronic states. D3 has its published weights, under which its coefficients can jump along a path, so the barriers are HSE06's without it. Only each route's highest saddle was repeated.", "search": "The learned potential PET-MAD-S v1.6.0, corrected to this case's 19 r²SCAN+rVV10 points, proposed the structures. From 8 unlike places it found 4 sites and traced 5 paths between sites. Exchange with the surface's atoms isn't covered. Every energy here is DFT's, but which sites a saddle joins, and the stability of each point in other directions, rest on that corrected potential.", "left_out": "The energies have no zero-point or thermal part, and no spin–orbit coupling. The cell is neutral, and the surface has no defects but those named."}, "known_errors": ["Against 87 measured barriers on flat faces, mostly of metals, r²SCAN+rVV10's median error is 26% (0.08 eV), more often too high than too low, which misses our mark of 20%. Between cases that share an adatom or a substrate and differ by over 0.1 eV, it has the right order in 169 of 186 pairs, with a mean error of 47% of the mean difference. The measurements have errors too, and those of different laboratories sometimes differ severalfold. Only 9 of them aren't on metals (Ge(001), Si(001), TiO2(110), graphene), and there the median error is 31% (0.09 eV), or 26% in PBEsol.", "Against 26 measured adsorption energies of metal atoms, nearly all on metals, r²SCAN+rVV10's median error is 26% (0.53 eV; always guessing the measured median gives 15%), and it binds too strongly in 21. That misses our mark of 10%.", "A harder search from other starts, begun on another potential, was made for 10 random cases of this sort. It changed 1 of 8 barriers by over 0.03 eV (+0.03 eV), and 1 more had a value in only one of the searches. Rearranged structures are only met by chance, and it met one over 0.1 eV below the usual search's lowest in none of those cases. In one its lowest site was 0.4 eV (15%) higher.", "In 5 random cases on sheets, a wider cell changed barriers by a mean of 0.01 eV (2% of their mean size) and at most 0.02 eV, and adsorption energies by a mean of 0.03 eV (1% of their mean size) and at most 0.08 eV. In 1 case the larger cell gave no barrier."], "meanings": "An adsorption energy is from the clean slab and the free atom, and is negative where the atom binds. A barrier for hopping is the highest saddle on the lowest route that was found from the adatom's lowest site to a copy of it, less that site's energy. A structure counts as rearranged, and not as a site, if an atom of the slab has left its place, or if the adatom lies over 2 Å below where it would touch the slab from above (by covalent radii).", "energies_eV": {"barrier for hopping, in the easiest direction": {"r²SCAN+rVV10": 0.177, "rev-vdW-DF2": 0.144, "PBEsol": 0.1, "HSE06": 0.22}, "adsorption energy": {"r²SCAN+rVV10": -3.241, "rev-vdW-DF2": -3.279, "PBEsol": -3.685, "HSE06+D3(BJ)": -2.955}}, "agreement_between_methods": ["The barrier for hopping spans 0.120 eV among these 4 methods, or 75% of their mean size.", "The adsorption energy spans 0.730 eV among these 4 methods, or 22% of their mean size.", "They agree on the sign of each energy that more than one of them gives."], "beyond_DFT": "A repeat in the RPA gave no value, as a run crashed, or ran out of time or memory.", "rates_per_second": {"about": "At 25, 100, 250 and 400 °C, for crossing one copy of that saddle from the site that its barrier counts from, by transition-state theory with no tunnelling or recrossing. Every method takes r²SCAN+rVV10's prefactors, which treat the adatom alone, on a held slab, as a quantum harmonic oscillator. The prefactors haven't been checked against measurements, and an error of 0.1 eV in a barrier changes a rate 49-fold at 25 °C and 5.6-fold at 400 °C.", "hopping, in the easiest direction": {"prefactor": "2.1e12, 2.1e12, 2.1e12, 2.1e12 (from vibrations of 1.2, 3.0 and 3.9 THz at the site, and 1.8 and 3.7 THz across the saddle)", "note": "The barrier is under 3 kT from 250 °C in PBEsol, and from 400 °C in rev-vdW-DF2. The motion is then no longer by separate hops, and the rate is only a scale.", "r²SCAN+rVV10": "2.2e9, 8.7e9, 4.2e10, 1.0e11", "rev-vdW-DF2": "7.9e9, 2.4e10, 8.8e10, 1.8e11", "PBEsol": "4.4e10, 9.6e10, 2.3e11, 3.8e11", "HSE06": "4.1e8, 2.3e9, 1.6e10, 4.8e10", "fastest_over_slowest": "1.1e2, 42, 14, 7.9"}}, "routes_in_r²SCAN+rVV10": {"barrier for hopping, in the easiest direction": "Routes of this height span the whole plane. On the corrected potential one of them has 4 moves, of 1.1, 1.1, 1.0 and 1.0 Å, and advances by (3.5, 0.0) Å."}, "sites_and_saddles_in_r²SCAN+rVV10": {"lowest site": {"place": "1.0 Å from the site above a chalcogen of the lower plane", "nearest_neighbours_A": "2 S at 2.22, 1 Pt at 3.01", "height_over_the_clean_slab's_outermost_atom_A": 1.47, "most_displaced_atom_of_the_slab": "Pt, by 0.09 Å", "adatom's_Bader_charge_e": 0.08, "adatom's_Hirshfeld_moment_muB": 0.0, "highest_filled_and_lowest_empty_level_at_the_sampled_k_points_from_the_vacuum_eV": {"r²SCAN+rVV10": [-5.65, -4.96], "HSE06+D3(BJ)": [-5.81, -4.74]}, "atoms_around_the_adatom_A": "Pt 0.00 0.00 0.00; S 0.83 1.47 -1.44; S -0.86 -1.46 -1.44; Pt -0.94 0.54 -2.80; S 2.61 -1.51 -1.47; S -2.69 1.55 -1.52; Pt 2.60 0.52 -2.72; Pt 0.85 -2.52 -2.72; S 0.85 -0.49 -3.99"}, "saddle of the hop": {"energy_over_the_lowest_site_eV": 0.177, "place": "the site above Pt", "nearest_neighbours_A": "2 S at 2.31, 1 S at 2.47, 1 Pt at 2.77", "height_over_the_clean_slab's_outermost_atom_A": 1.29, "most_displaced_atom_of_the_slab": "Pt, by 0.22 Å", "adatom's_Bader_charge_e": 0.14, "adatom's_Hirshfeld_moment_muB": 0.0, "highest_filled_and_lowest_empty_level_at_the_sampled_k_points_from_the_vacuum_eV": {"r²SCAN+rVV10": [-5.71, -4.95], "HSE06+D3(BJ)": [-5.91, -4.7]}, "adatom's_rough_share_of_the_motion_along_the_path": 0.93, "atoms_around_the_adatom_A": "Pt 0.00 0.00 0.00; S 1.58 1.06 -1.31; S -0.13 -1.90 -1.31; S -1.81 1.05 -1.32; Pt -0.13 0.07 -2.77; S 3.40 -1.96 -1.28"}}, "clean_surface": {"band_edges_on_a_Γ_centred_3x3_mesh_from_the_vacuum_eV": {"r²SCAN+rVV10": [-6.68, -4.6], "HSE06+D3(BJ)": [-7.04, -4.33]}, "the_same_at_the_k_points_of_the_adatom's_runs,_which_can_miss_the_edges": {"r²SCAN+rVV10": [-6.68, -4.6], "HSE06+D3(BJ)": [-7.08, -4.33]}}, "free_atom": {"moment_muB": {"r²SCAN+rVV10": 2.0, "rev-vdW-DF2": 2.0, "PBEsol": 2.0, "HSE06+D3(BJ)": 2.0}, "has_fractional_occupations_in": ["rev-vdW-DF2", "PBEsol"]}, "run_times": ["r²SCAN+rVV10 scan of a sheet's lattice constant in the DFT code (3 atoms): 19 s on 8 vCPUs (AMD EPYC).", "r²SCAN+rVV10 relaxation of a clean slab (48 atoms): 124 s on 16 vCPUs (AMD EPYC).", "search for sites and paths on the learned potential PET-MAD-S v1.6.0 (49 atoms): 69 s on 8 vCPUs (AMD EPYC).", "r²SCAN+rVV10 single points that steer the search in the DFT code, 4 runs (49 atoms): 12 to 16 s each on one H100.", "search for sites and paths on the learned potential PET-MAD-S v1.6.0, corrected to the DFT points so far, 3 runs (49 atoms): 112 to 158 s each on 8 vCPUs (AMD EPYC, Intel Xeon).", "r²SCAN+rVV10 points that settle a minimum, and its search for lower states, in the DFT code, 2 runs (49 atoms): 37 to 41 s each on one H100.", "r²SCAN+rVV10 points that settle a saddle, and its search for lower states, in the DFT code, 2 runs (49 atoms): 37 to 44 s each on one H100.", "r²SCAN+rVV10 single point of a clean slab, with the search for lower states, in the DFT code (48 atoms): 245 s on 16 vCPUs (AMD EPYC 9755).", "r²SCAN+rVV10 states of a free atom in the DFT code (1 atoms): 323 s on 8 vCPUs (AMD EPYC).", "r²SCAN+rVV10 single point of a clean slab, for its band edges, in the DFT code (48 atoms): 8 s on one H100.", "r²SCAN+rVV10 single points for the adatom's vibrations in the DFT code, 2 runs (49 atoms): 18 s each on one H100.", "rev-vdW-DF2 scan of a sheet's lattice constant in the DFT code (3 atoms): 51 s on 8 vCPUs (Intel Xeon).", "rev-vdW-DF2 relaxation of a clean slab, 2 runs (48 atoms): 15 to 245 s each on 16 vCPUs (Intel Xeon).", "rev-vdW-DF2 single point of a clean slab, with the search for lower states, in the DFT code (48 atoms): 75 s on 16 vCPUs (AMD EPYC 9755).", "rev-vdW-DF2 states of a free atom in the DFT code (1 atoms): 41 s on 8 vCPUs (AMD EPYC).", "rev-vdW-DF2 points that settle a minimum, and its search for lower states, in the DFT code, 2 runs (49 atoms): 24 to 27 s each on one H100.", "rev-vdW-DF2 points that settle a saddle, and its search for lower states, in the DFT code, 2 runs (49 atoms): 31 to 50 s each on one H100.", "PBEsol scan of a sheet's lattice constant in the DFT code (3 atoms): 34 s on 8 vCPUs (Intel Xeon).", "PBEsol relaxation of a clean slab, 2 runs (48 atoms): 13 to 53 s each on 16 vCPUs (AMD EPYC, Intel Xeon).", "PBEsol single point of a clean slab, with the search for lower states, in the DFT code (48 atoms): 61 s on 16 vCPUs (AMD EPYC 9755).", "PBEsol states of a free atom in the DFT code (1 atoms): 16 s on 8 vCPUs (AMD EPYC).", "PBEsol points that settle a minimum, and its search for lower states, in the DFT code, 2 runs (49 atoms): 24 to 37 s each on one H100.", "PBEsol points that settle a saddle, and its search for lower states, in the DFT code, 2 runs (49 atoms): 30 to 32 s each on one H100.", "HSE06+D3(BJ) single point of a clean slab, with the search for lower states, in the DFT code (48 atoms): 33 s on one H100.", "HSE06+D3(BJ) states of a free atom in the DFT code (1 atoms): 63 s on 8 vCPUs (AMD EPYC).", "HSE06+D3(BJ) single point of a clean slab, for its band edges, in the DFT code (48 atoms): 9 s on one H100.", "HSE06+D3(BJ) single points, with the search for lower states, in the DFT code (49 atoms): 37 s on one H100.", "RPA single points on PBEsol's orbitals in the DFT code, with no result as it ran out of memory: 947 s on one H100.", "RPA single points on PBEsol's orbitals in the DFT code, with no result as it ran out of memory: 59 s on 4 vCPUs (AMD EPYC)."]}